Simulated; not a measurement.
{"layers_of": "OH", "formula": "HO", "series": "Only the coverage changes.", "face": "η₂-CuAl(001)", "about": "Part of a network of reactions for the thermal atomic layer deposition of CuAl on itself. The slab was cut from the crystal at rev-vdW-DF2's lattice (a = 12.064, b = 4.085, c = 6.914 Å), and is 11.3 Å thick, with its lowest 70% of atoms held and Al and Cu outermost. That cell is monoclinic, with β = 124.9°. In rev-vdW-DF2 it had the lowest surface energy of 43 endings of 6 low-index faces that aren't polar, each in its smallest cell, at chemical potentials midway between those of the film's equilibria with its two neighbouring solids. In rev-vdW-DF2's tests of this slab with Cl, CO and an adatom, a finer k-mesh than the energies' moved an energy of adsorption by up to 0.02 eV (1.6%), a wider cell (where the site was the same) by 0.01 eV (1.1%), and more held layers by 0.05 eV (3.6%), where the percentages are of those energies' mean size. The film is taken to be this form of the crystal, though it may grow in another, or be amorphous.", "method": "Plane-wave PAW DFT in our DFT code. rev-vdW-DF2 made the structures and vibrations, from starts that learned potentials proposed, and r²SCAN+rVV10, optB88-vdW and RPBE are single points on those structures. optB88-vdW is close kin to rev-vdW-DF2, so their agreement shows little. RPBE has no dispersion, so it binds large fragments too weakly, to the slab and to each other. A star marks what is adsorbed. Energies are electronic, with no zero-point energy unless they say so. PET-MAD ran with D3 dispersion. The slab is Al60Cu55, with its lowest 80 atoms held, in a cell of 1.23 nm² by 27.5 Å, with a dipole correction. Its k-mesh is 2×2 shifted for structures and 3×3 shifted for energies, which are extrapolated from a Gaussian smearing of 0.2 eV. Each energy had a search for lower electronic states. rev-vdW-DF2's also tested for a magnet, and the other methods have spin only where it found one. Each layer is the lowest that was found with every copy whole and touching the slab, and with no atom of the slab over about 1.8 Å from its site. It has to repeat with the cell, so an order that doesn't fit is missed. Copies may not come within bonding distance, of about 1.25 single bonds, except by metal, Si or B atoms, or as bare P. Nothing here tests a layer against breaking up, or against a compound of the film.", "known_errors": ["Against 9 binding energies of H, O and small molecules on Ru, Rh and Ir, derived from measurements, the mean absolute error was 0.33 eV (29% of the mean size) in rev-vdW-DF2, 0.49 (43%) in r²SCAN+rVV10, 0.33 (29%) in optB88-vdW and 0.29 (25%) in RPBE. In rev-vdW-DF2, all of them were too strong. RPBE's error is mostly that of NH₃ and two alkanes, which it binds too weakly or not at all. In rev-vdW-DF2, 7 differences between them of over 0.2 eV (0.61 on average) were 25% off, and 100% had the right sign. So rev-vdW-DF2 missed our pass mark (0.2 eV and 25%, with differences under 50% off and 85% right in sign). Trends between faces are barely tested. No measured case had a halogen, a precursor or a large ligand, or was on Mo or a compound.", "Against the 7 densest layers seen in vacuum on Ru and Rh, the mean absolute error was 0.10 of a layer (17% of the mean size) in rev-vdW-DF2, 0.14 (23%) in r²SCAN+rVV10, 0.10 (17%) in optB88-vdW and 0.08 (14%) in RPBE. Ours end where one more molecule binds by under 30 kT, partly at assumed temperatures, and Cl's and Br's were 56% and 31% too dense in rev-vdW-DF2, though slow sticking may limit the measured ones. Against 2 measured falls of binding with coverage on Ru, the mean absolute error was 0.18 eV (41% of the mean size) in rev-vdW-DF2, 0.15 (34%) in r²SCAN+rVV10, 0.18 (40%) in optB88-vdW and 0.07 (16%) in RPBE. So rev-vdW-DF2 met our pass mark (20% in the layers, and 0.2 eV and 50% in the falls). No measured case was of a large ligand, or on Mo or a compound.", "For 42 random fragments and faces, a search twice as long from another seed differed by 0.010 eV a copy on average over 216 counts (4% of their mean change with coverage), and 0.24 at worst, where no atom of the slab had moved by over 0.8 Å. Where one had, it was 0.037 eV a copy on average over 69 counts (11% of their mean change with coverage), and 0.23 at worst.", "In 54 random cases with no spin in the narrower cells, VASP's r²SCAN+rVV10 gave the changes in a copy's mean energy with coverage within 0.011 eV of this program's on average (2.4% of their mean size), and 0.05 eV at worst."], "search": "At each count the learned potential PET-MAD began 80 to 112 relaxations, of ordered and random arrangements and of changes to the lowest. Another learned potential also ranked the lowest, with short anneals. DFT relaxed up to 6 of each count, and a lower one may exist.", "reaction": "H2O(g) → OH* + 0.5 H2(g)", "how_to_read": "A further copy's energy is the mean for those added since the row before. Structures have z from the clean slab's highest atom. Distances between copies leave out H. Only the last listed copy vibrates, with everything else still, and it needn't be a typical one.", "clean_face_in_rev-vdW-DF2": {"sides_Å": [[11.86, 0.0], [-5.73, 10.39]], "repeats_of_its_smallest_cell": 5, "work_function_eV": 4.09, "highest_atoms_Å": "Cu -0.30 7.53 -1.24; Cu -3.82 9.61 -1.24; Cu 3.22 5.45 -1.24; Cu 6.74 3.37 -1.24; Cu 10.25 1.30 -1.24; Cu 7.70 0.99 -1.13; Cu 4.18 3.06 -1.13; Cu 5.49 9.30 -1.13; Cu -2.85 7.22 -1.13; Cu 0.66 5.14 -1.13; Al -1.62 9.31 -0.19; Al 0.59 1.00 -0.19; Al 1.90 7.24 -0.19; Al 5.42 5.16 -0.19; Al 8.94 3.08 -0.19; Cu 0.84 9.46 -0.05; Cu 3.05 1.15 -0.05; Cu 4.36 7.38 -0.05; Cu 7.88 5.30 -0.05; Cu -0.47 3.23 -0.05; Al 5.52 1.32 0.00; Al 2.00 3.39 0.00; Al 3.31 9.63 0.00; Al 6.83 7.55 0.00; Al -1.51 5.47 0.00"}, "layers": [{"copies": 1, "per_nm²": 0.8, "each_further_copy_eV": {"rev-vdW-DF2": -1.44, "r²SCAN+rVV10": -1.43, "optB88-vdW": -1.57, "RPBE": -1.07, "range": "0.50 eV, 36% of their mean size (0.14 eV without RPBE)", "signs": "agree"}, "in_rev-vdW-DF2": {"copies_by_their_bonds": {"O to 2 Al": 1}, "bonds_to_the_slab_Å": {"O–Al": "1.96 to 1.97"}, "mean_bader_charge_e": -0.93, "work_function_eV": 3.94, "largest_move_of_a_slab_atom_Å": 0.52, "the_last_copy's_wavenumbers_cm-1": "162 262 355 409 886 3592", "structure_Å": "O 0.21 6.35 1.38; H 0.48 5.70 2.07"}}, {"copies": 3, "per_nm²": 2.4, "mean_of_all_copies_eV": {"rev-vdW-DF2": -1.48, "r²SCAN+rVV10": -1.5, "optB88-vdW": -1.61, "RPBE": -1.13}, "in_rev-vdW-DF2": {"copies_by_their_bonds": {"O to 2 Al": 2, "O to 1 Al": 1}, "bonds_to_the_slab_Å": {"O–Al": "1.78 to 1.95"}, "to_the_nearest_other_copy_Å": "2.63 to 5.63", "mean_bader_charge_e": -0.9, "work_function_eV": 3.9, "largest_move_of_a_slab_atom_Å": 0.88, "the_last_copy_is_bonded": "O to 1 Al", "the_last_copy's_wavenumbers_cm-1": "125 177 240 526 716 3731", "structure_Å": "O 5.35 10.52 1.45; H 5.80 9.71 1.86; O 1.92 5.07 1.44; H 2.62 5.14 2.11; O 6.69 8.30 1.88; H 7.43 8.14 2.49"}}, {"copies": 5, "per_nm²": 4.1, "mean_of_all_copies_eV": {"rev-vdW-DF2": -1.54, "r²SCAN+rVV10": -1.57, "optB88-vdW": -1.67, "RPBE": -1.17}, "in_rev-vdW-DF2": {"copies_by_their_bonds": {"O to 2 Al": 3, "O to 1 Al": 2}, "bonds_to_the_slab_Å": {"O–Al": "1.78 to 1.93"}, "to_the_nearest_other_copy_Å": "2.65 to 2.72", "mean_bader_charge_e": -0.89, "work_function_eV": 4.01, "largest_move_of_a_slab_atom_Å": 1.0, "the_last_copy_is_bonded": "O to 1 Al", "the_last_copy's_wavenumbers_cm-1": "137 222 428 538 802 3632", "structure_Å": "O 5.36 10.57 1.51; H 5.26 11.17 2.28; O 2.05 5.00 1.41; H 2.97 5.00 1.81; O 4.71 4.71 1.86; H 5.18 5.23 2.54; O 8.74 1.55 1.45; H 7.78 1.53 1.77; O 6.12 1.67 1.83; H 5.75 2.47 2.25"}}, {"copies": 8, "per_nm²": 6.5, "mean_of_all_copies_eV": {"rev-vdW-DF2": -1.52, "r²SCAN+rVV10": -1.55, "optB88-vdW": -1.65, "RPBE": -1.14}, "in_rev-vdW-DF2": {"copies_by_their_bonds": {"O to 2 Al": 4, "O to 1 Al": 4}, "bonds_to_the_slab_Å": {"O–Al": "1.78 to 1.91"}, "to_the_nearest_other_copy_Å": "2.64 to 2.66", "mean_bader_charge_e": -0.88, "work_function_eV": 4.28, "largest_move_of_a_slab_atom_Å": 1.19, "the_last_copy_is_bonded": "O to 1 Al", "the_last_copy's_wavenumbers_cm-1": "129 224 437 529 782 3640", "structure_Å": "O 5.44 10.45 1.41; H 5.87 9.59 1.73; O 2.12 4.87 1.40; H 3.08 4.92 1.72; O -5.10 8.19 1.78; H -4.22 8.27 2.20; O -0.27 6.28 1.40; H -0.69 7.15 1.72; O -1.63 8.54 1.79; H -1.36 9.18 2.48; O 4.75 4.77 1.79; H 5.17 5.31 2.48; O 8.73 1.50 1.41; H 7.77 1.46 1.73; O 6.12 1.56 1.79; H 5.77 2.37 2.20"}}, {"copies": 10, "per_nm²": 8.1, "mean_of_all_copies_eV": {"rev-vdW-DF2": -1.41, "r²SCAN+rVV10": -1.45, "optB88-vdW": -1.54, "RPBE": -1.01}, "in_rev-vdW-DF2": {"copies_by_their_bonds": {"O to 1 Al": 7, "O to 2 Al": 3}, "bonds_to_the_slab_Å": {"O–Al": "1.74 to 2.03"}, "to_the_nearest_other_copy_Å": "2.53 to 2.75", "mean_bader_charge_e": -0.85, "work_function_eV": 5.16, "largest_move_of_a_slab_atom_Å": 1.41, "the_last_copy_is_bonded": "O to 2 Al", "the_last_copy's_wavenumbers_cm-1": "234 418 463 876 1142 2899", "structure_Å": "O 1.80 6.43 1.88; H 2.04 7.06 2.58; O -2.12 8.60 1.85; H -1.70 7.73 2.09; O 0.15 0.24 1.87; H 0.44 -0.69 2.05; O 8.21 2.47 1.80; H 8.51 1.58 2.14; O 5.80 5.75 1.08; H 6.05 5.95 2.01; O -1.07 6.06 1.95; H -0.13 6.06 2.22; O 7.11 7.94 1.82; H 8.07 8.18 1.97; O 3.55 10.34 1.95; H 4.52 10.47 2.15; O 5.71 2.71 1.44; H 6.73 2.68 1.74; O 3.22 4.21 1.46; H 2.80 5.07 1.80"}}, {"copies": 13, "per_nm²": 10.6, "mean_of_all_copies_eV": {"rev-vdW-DF2": -1.35, "r²SCAN+rVV10": -1.44, "optB88-vdW": -1.47, "RPBE": -0.92}, "in_rev-vdW-DF2": {"copies_by_their_bonds": {"O to 2 Al": 5, "O to 1 Al": 5, "O to 1 Al and 1 Cu": 3}, "bonds_to_the_slab_Å": {"O–Al": "1.77 to 1.92", "O–Cu": "2.03 to 2.15"}, "to_the_nearest_other_copy_Å": "2.56 to 2.83", "mean_bader_charge_e": -0.85, "work_function_eV": 3.85, "largest_move_of_a_slab_atom_Å": 1.64, "the_last_copy_is_bonded": "O to 2 Al", "the_last_copy's_wavenumbers_cm-1": "176 359 524 602 905 3533", "structure_Å": "O 2.28 4.32 1.57; H 3.27 4.25 1.86; O 5.24 10.57 1.61; H 5.64 9.74 2.00; O 8.71 1.98 1.60; H 7.76 1.95 1.92; O 1.79 1.08 1.57; H 2.03 0.36 2.18; O -2.57 5.79 1.49; H -2.65 6.73 1.76; O 0.21 6.12 1.70; H 0.18 5.66 2.56; O 2.34 9.66 1.56; H 1.78 10.11 2.21; O 6.94 8.50 1.90; H 7.86 8.61 2.21; O 6.02 1.69 1.88; H 5.46 1.26 2.54; O 2.99 7.16 1.46; H 2.68 8.06 1.73; O -2.15 8.64 1.87; H -1.40 8.47 2.47; O 4.83 4.27 1.85; H 5.24 3.40 2.07; O 6.17 6.26 0.78; H 6.14 6.25 1.76"}}, {"copies": 15, "per_nm²": 12.2, "mean_of_all_copies_eV": {"rev-vdW-DF2": -1.23, "r²SCAN+rVV10": -1.33, "optB88-vdW": -1.34, "RPBE": -0.77}, "in_rev-vdW-DF2": {"copies_by_their_bonds": {"O to 2 Al": 6, "O to 1 Al and 1 Cu": 5, "O to 1 Al": 4}, "bonds_to_the_slab_Å": {"O–Al": "1.80 to 1.99", "O–Cu": "2.03 to 2.10"}, "to_the_nearest_other_copy_Å": "2.53 to 2.77", "mean_bader_charge_e": -0.84, "work_function_eV": 3.67, "largest_move_of_a_slab_atom_Å": 1.21, "the_last_copy_is_bonded": "O to 1 Al", "the_last_copy's_wavenumbers_cm-1": "227 260 520 671 919 3471", "structure_Å": "O 3.83 4.18 1.58; H 4.16 3.38 2.07; O -0.60 9.38 1.42; H -0.70 10.20 1.96; O 5.91 7.53 1.47; H 5.67 8.41 1.87; O 9.61 3.82 0.96; H 9.61 4.16 1.88; O 1.88 1.06 1.50; H 1.62 1.92 1.91; O 6.51 4.98 1.47; H 6.36 5.79 2.02; O -3.12 8.19 1.61; H -2.64 7.39 1.99; O 9.17 0.57 1.52; H 10.05 0.39 1.98; O 4.81 1.61 1.92; H 3.87 1.36 1.79; O 7.30 2.46 1.58; H 7.09 3.41 1.81; O 5.78 10.16 2.04; H 6.38 10.31 2.79; O 1.08 3.51 1.48; H 0.88 4.41 1.86; O 1.25 6.22 1.92; H 1.95 6.27 2.59; O 2.50 8.40 0.96; H 2.07 8.71 1.79; O -1.51 6.10 1.85; H -0.62 6.33 2.17"}}, {"copies": 16, "per_nm²": 13.0, "mean_of_all_copies_eV": {"rev-vdW-DF2": -1.22, "r²SCAN+rVV10": -1.31, "optB88-vdW": -1.34, "RPBE": -0.76}, "in_rev-vdW-DF2": {"copies_by_their_bonds": {"O to 2 Al": 6, "O to 1 Al": 6, "O to 1 Al and 1 Cu": 4}, "bonds_to_the_slab_Å": {"O–Al": "1.75 to 1.91", "O–Cu": "1.98 to 2.17"}, "to_the_nearest_other_copy_Å": "2.53 to 2.75", "mean_bader_charge_e": -0.83, "work_function_eV": 4.08, "largest_move_of_a_slab_atom_Å": 1.65, "the_last_copy_is_bonded": "O to 2 Al", "the_last_copy's_wavenumbers_cm-1": "227 350 504 544 992 3502", "structure_Å": "O 1.19 2.42 1.06; H 0.43 3.00 1.53; O 4.30 1.17 1.32; H 4.01 1.90 1.91; O 1.46 6.26 1.85; H 2.23 6.52 2.39; O 6.31 4.94 1.21; H 6.43 4.03 1.64; O 4.25 6.71 1.76; H 5.08 7.14 2.11; O 0.53 -0.15 1.66; H 1.02 0.24 2.41; O -0.72 3.91 1.79; H -1.47 3.32 2.10; O 6.41 2.49 2.04; H 7.38 2.44 2.26; O -2.82 8.75 1.87; H -2.93 8.24 2.70; O 6.70 7.50 2.05; H 6.84 6.53 1.89; O -0.14 9.28 1.70; H -0.60 10.09 2.04; O -1.10 6.60 1.89; H -0.14 6.48 2.20; O 9.01 2.40 1.90; H 9.23 1.44 2.08; O 3.83 10.21 1.94; H 4.76 10.11 2.21; O 3.37 4.01 1.63; H 2.88 4.37 2.40; O 2.37 8.50 0.67; H 2.37 8.58 1.65"}}], "denser_layers": "With 17 copies DFT's relaxations left no such layer: two copies came within bonding distance (2 starts). So the last row is where the search ended, and a real layer may saturate before or after it.", "unevenness": "In rev-vdW-DF2 these counts lie above patches of a thinner and a denser layer: 3 (0.18 eV a cell), 10 (0.21 eV a cell), 15 (0.40 eV a cell). Either the copies gather into islands, or the denser layer rebuilds the face, or the cell or the search missed a lower arrangement.", "lower_structures": ["In rev-vdW-DF2, with 10 in the cell, a start in which one of the slab's atoms left its site ended 1.30 eV a cell lower, so that layer is at best metastable.", "In rev-vdW-DF2, with 15 in the cell, a start in which one of the slab's atoms left its site ended 0.73 eV a cell lower, so that layer is at best metastable.", "In rev-vdW-DF2, with 16 in the cell, a start in which two copies came within bonding distance ended 0.80 eV a cell lower, so that layer is at best metastable."], "doubts": ["Some of these results are doubtful; see the notes after them."], "notes_on_the_results": {"doubts": ["With 3, 5, 8, 10, 13, 15, 16 in the cell, atoms of the slab move by up to 1.6 Å, which the listed structures don't show. So those energies include a lifting of atoms or a rebuilding of the face, which wasn't searched for itself. They can lie several eV a cell above the lowest, so no further copy's energy is listed between such a row and the next."]}, "run_times": ["a search for a fragment's layers with the learned potential PET-MAD (155 atoms): 9,677 s on 16 vCPUs (Intel Xeon).", "anneals by molecular dynamics, and relaxations with a learned potential, and not DFT, 9 runs (117 to 149 atoms): 29 to 89 s each on one shared H100.", "relaxations with a learned potential, and not DFT, 9 runs (117 to 149 atoms): 1 to 3 s each on one shared H100.", "rev-vdW-DF2 relaxation of a slab in our DFT code, 39 runs (115 to 149 atoms): 67 to 978 s each on 16 vCPUs (AMD EPYC, Intel Xeon).", "rev-vdW-DF2 single point on a slab in our DFT code, with a search for lower electronic states, 10 runs (115 to 147 atoms): 61 to 1,582 s each on 16 vCPUs (AMD EPYC, Intel Xeon).", "r²SCAN+rVV10 single point on a slab in our DFT code, with a search for lower electronic states, 9 runs (115 to 147 atoms): 171 to 811 s each on 16 vCPUs (AMD EPYC, Intel Xeon).", "optB88-vdW single point on a slab in our DFT code, with a search for lower electronic states, 9 runs (115 to 147 atoms): 92 to 266 s each on 16 vCPUs (AMD EPYC, Intel Xeon).", "RPBE single point on a slab in our DFT code, with a search for lower electronic states, 9 runs (115 to 147 atoms): 43 to 178 s each on 16 vCPUs (AMD EPYC, Intel Xeon).", "rev-vdW-DF2 force constants of an adsorbate by finite differences in our DFT code, 8 runs (117 to 147 atoms): 240 to 903 s each on 16 vCPUs (AMD EPYC, Intel Xeon)."]}